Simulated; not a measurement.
{"formula": "TiNb3S6", "space_group": "P6_322", "property": "vacancy", "of": {"defect": "S vacancy", "charge": 0}, "method": {"name": "r²SCAN supercell, relaxed in a fixed cell", "program": "dft", "known_error": "In 25 pure metals the vacancy's energy was 0.3 eV from the measured one on average and up to 1.1 eV off; no alloy or metallic compound was checked, and of magnetic compounds only two oxides, whose O vacancies were 0.3 and 0.9 eV too high."}, "notes": ["It is in a ferromagnetic supercell of 60 atoms that repeats every 10.0 Å.", "In the compound the chemical potential of S is at most its element's, and wherever it is lower, the vacancy costs less by as much.", "The remaining notes are on the crystal's structure and ground state.", "r²SCAN can give a metal moments that are too large, or that the real one lacks, and can choose the wrong order."], "caution": "The crystal's structure or ground state is in some doubt; see the notes after the results.", "structure": {"cell": {"a": 5.794, "c": 12.528}, "sites": [["Ti", "2c", "1/3", "2/3", 0.25], ["Nb", "2a", 0, 0, 0], ["Nb", "4f", "1/3", "2/3", 0.5021], ["S", "12i", 0.0024, 0.334, 0.1255]], "relaxed_in": "r²SCAN", "starting_structure": "a calculated one from the Materials Project"}, "values": {"formation_energy_with_its_atom_put_in_its_element_eV": 3.99, "the_same_with_no_atom_moved_eV": 4.09, "element_as": "orthorhombic S₈ (space group Fddd)", "change_of_net_moment_muB": 0.0}, "ground_state": {"method": "r²SCAN", "program": "dft", "energy_above_hull_meV_per_atom": 0, "magnetic_order": "ferromagnetic", "kind_of_order_is_decided_in_this_method": false}, "notes_on_the_results": {"notes": ["A magnetic order or a slight distortion makes its S atoms unlike, and this is the cheapest that was calculated.", "Relaxing moves the nearest atoms: 1 Ti by 0.01 Å outwards; 3 Nb by 0.01 Å inwards on average.", "A learned potential (PET-OMat) gave DFT its first guesses, and found no other low minimum by pushing the atoms around this vacancy. Also relaxed: another S, at the same energy (its largest move is S's 0.06 Å); a third S, at the same energy (its largest move is S's 0.06 Å).", "The remaining notes are on the crystal's structure and ground state.", "The magnetic order is undecided, since the lowest states are too close to rank with confidence.", "The ground state's bands, in r²SCAN, touch or overlap only slightly, and that functional can close a real gap."]}, "run_times": {"this_property": ["The learned potential PET-OMat, relaxations of a supercell with a vacancy (59 atoms, 3 defect positions): 46 s on 16 vCPUs (AMD EPYC).", "r²SCAN relaxation in a fixed cell, 4 runs (16 k-points, spin-polarised): from 2.5 min (60 atoms, 4 steps) to 5.5 min (59 atoms, 6 steps) on 16 vCPUs, summing to 14 min.", "r²SCAN single point, 7 runs (spin-polarised): from 65 s (20 atoms, 432 k-points) to 18 min (59 atoms, 144 k-points) on 16 vCPUs (AMD EPYC), summing to 64 min.", "r²SCAN single point (20 atoms, 48 k-points, spin-polarised): 46 s on 4 vCPUs (AMD EPYC).", "Together these used 21 vCPU-hours.", "Its runs, timed or not, include those on the perfect crystal, but not any shared ones behind its element's energy."]}}